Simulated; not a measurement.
{"step": "SiH3N(CH3)2* → SiH2N(CH3)2* + H*", "covered_by": "Rh*, 32 in the cell, or 20.2 a nm²", "face": "MnP-type RhSi(011)", "about": "Part of a network of reactions for the thermal atomic layer deposition of RhSi on itself. The slab was cut from the crystal at rev-vdW-DF2's lattice (a = 5.570, b = 3.107, c = 6.393 Å), and is 7.0 Å thick, with its lowest 50% of atoms held and Si outermost. In rev-vdW-DF2 it had the lowest surface energy of 38 endings of 9 low-index faces that aren't polar, each in its smallest cell, at chemical potentials midway between those of the film's equilibria with its two neighbouring solids. In rev-vdW-DF2's tests of this slab with Cl, CO and an adatom, a finer k-mesh than the energies' moved an energy of adsorption by up to 0.02 eV (1.2%), and more held layers by 0.05 eV (3.8%), where the percentages are of those energies' mean size. The film is taken to be this form of the crystal, though it may grow in another, or be amorphous.", "method": "Plane-wave PAW DFT in our DFT code. rev-vdW-DF2 made the structures and vibrations, from starts that learned potentials proposed, and r²SCAN+rVV10, optB88-vdW and RPBE are single points on those structures. optB88-vdW is close kin to rev-vdW-DF2, so their agreement shows little. RPBE has no dispersion, so it binds large fragments too weakly, to the slab and to each other. A star marks what is adsorbed. Energies are electronic, with no zero-point energy unless they say so. PET-MAD ran with D3 dispersion. The slab is Rh48Si48, with its lowest 48 atoms held, in a cell of 1.58 nm² by 27.5 Å, with a dipole correction. Its k-mesh is 2×2 shifted for structures and 2×2 shifted for energies, which are extrapolated from a Gaussian smearing of 0.2 eV. Each energy had a search for lower electronic states. rev-vdW-DF2's also tested for a magnet, and the other methods have spin only where it found one. In a bond or a structure the slab's atoms are marked (s) and the layer's (l), and z is from the slab's highest atom under the layer alone. Atoms count as bonded within 1.22 times the sum of their covalent radii plus 0.1 Å, and hollows of different stacking aren't told apart. Wavenumbers are with the slab held still, so by the reduced mass the stretch of a bond to one of its atoms is too low, by up to about half where that atom is much the lighter. The layer is held still too, so the stretch of a heavy atom's bond to one of its light atoms can be several times too low. The layer serves as the surface. Its atoms stay near their places in the lowest arrangement found in which all touch the slab, and none of the slab's moves by over about 1.8 Å. Each energy is taken against that layer alone. Whatever the equation names is added to the whole layer. Whether such a layer would form, or last at a process's temperature, isn't tested here. Each reactant and product is at its lowest found, in a cell of its own with the whole layer. But SiH3N(CH3)2* was sought by landing the free molecule, so a lower form may lie behind a barrier. A path may pass through such a form, and the values still count from the given one.", "the_layer_alone_in_rev-vdW-DF2": {"copies_by_their_bonds": {"Rh to 4 Rh and 2 Si": 8, "Rh to 1 Rh and 2 Si": 8, "Rh to 1 Si": 8, "Rh to 1 Rh and 1 Si": 8}, "contacts_of_bonding_length_between_copies": {"Rh–Rh": 96}, "it_rebuilds_the_face": "It moves atoms of the slab by up to about 0.8 Å."}, "search": "The learned potential PET-MAD began 18 scans and 40 guesses with the bonds half made, and refined the lowest. DFT tried 4 of its lowest paths, and a lower one may exist. Moves between sites are taken to be faster than the step.", "known_errors": ["Against 15 barriers of small molecules on Ru, Rh, Ir and NiAl, derived from measurements (three are those of functionals that match molecular beams, one of them RPBE), the mean absolute error was 0.41 eV (46% of the mean size) in rev-vdW-DF2, 0.50 (55%) in r²SCAN+rVV10, 0.35 (39%) in optB88-vdW and 0.16 (18%) in RPBE. On average rev-vdW-DF2 put the 7 from the gas 0.56 eV (77%) too low, the 5 splittings on the surface 0.29 eV (31%) too low and the 3 recombinations 0.28 eV (22%) too high. In rev-vdW-DF2, 29 differences between them of over 0.2 eV (0.87 on average) were 58% off, and 86% had the right sign. So rev-vdW-DF2 missed our pass mark (0.2 eV and 25%, with differences under 50% off and 85% right in sign). RPBE met it. Trends between faces are barely tested. No measured case had a halogen, a precursor or a large ligand, or was on Mo or a silicide.", "That check is of clean faces. Among spectators only two values were checked, water's binding among O on Ru and CO's barrier to burning among O on Rh (with 0.44 of a layer, against the measured 0.5), and the mean absolute error was 0.18 eV (20% of the mean size) in rev-vdW-DF2, 0.33 (37%) in r²SCAN+rVV10, 0.18 (21%) in optB88-vdW and 0.27 (30%) in RPBE. These are too few for a pass.", "A lower arrangement may exist. A fragment that is no step's reactant has seldom had such a start.", "Of 161 random states and tops on covered faces, a search twice as long from another seed found one lower by over 0.1 eV for 29 (18%), by 1.12 eV at most, and only a higher one for 25. It found one for 1 of the 2 that had none.", "In 14 random cases with no spin in the narrower cells, VASP's r²SCAN+rVV10 gave the saddles' heights over their two ends within 0.008 eV of this program's on average (1.0% of their mean size), and 0.04 eV at worst."], "outcome": "On the lowest proposed path DFT couldn't converge this step's saddle, so the barrier is only an estimate, which may be too high or too low. The top is no stationary point: DFT relaxed it with its reacting coordinates held where PET-MAD's path was highest, and with springs on any other bond within the adsorbate that was about to part. ", "top_above_the_free_molecule_eV": {"clean": {"rev-vdW-DF2": -1.71, "r²SCAN+rVV10": -1.92, "optB88-vdW": -1.63, "RPBE": -0.54}}, "in_rev-vdW-DF2": {"apart": {"H*": "H to 3 Rh"}, "at_the_top": {"bonds_to_the_slab_Å": "none, and the nearest contact is 2.17 Å", "own_bonds_Å": {"C1–N5": 1.43, "N5–C6": 1.43, "N5–Si10": 1.74, "Si10–H11": 1.49, "Si10–H12": 1.49, "Si10–H13": 1.49}, "bader_charge_e": 0.09, "bader_charges_e": {"C1": 0.35, "N5": -1.44, "C6": 0.35, "Si10": 2.77}, "work_function_eV": {"the_layer_alone": 5.11, "with_it": 4.74}, "wavenumbers_cm-1": "47i 24 38 60 68 77 99 190 276 282 304 365 649 656 695 898 931 942 1005 1042 1058 1093 1192 1235 1329 1350 1362 1386 1400 1416 2168 2171 2182 2458 2526 2752 2775 3008 3013"}}, "notes": ["SiH3N(CH3)2* has no energy on this layer, as no state was found in which both stay whole.", "The two faces' tops are bound in unlike ways, so their difference includes a change of path."], "run_times": ["a search for a fragment's layers with the learned potential PET-MAD (132 atoms): 3,037 s on 16 vCPUs (AMD EPYC).", "anneals by molecular dynamics, and relaxations with a learned potential, and not DFT (128 atoms): 124 s on one shared H100.", "relaxations with a learned potential, and not DFT (128 atoms): 2 s on one shared H100.", "rev-vdW-DF2 relaxation of a slab in our DFT code, 4 runs (128 atoms): 249 to 654 s each on 16 vCPUs (AMD EPYC).", "rev-vdW-DF2 single point on a slab in our DFT code, with a search for lower electronic states, 4 runs (128 to 141 atoms): 83 to 866 s each on 16 vCPUs (AMD EPYC, Intel Xeon).", "a search for a fragment's poses with the learned potential PET-MAD (141 atoms): 1,764 s on 16 vCPUs (AMD EPYC).", "a search for a step's saddles with the learned potential PET-MAD (141 atoms): 1,663 s on 16 vCPUs (Intel Xeon).", "rev-vdW-DF2 search for a saddle and its ends in our DFT code, with the learned potential PET-MAD choosing the steps (141 atoms): 7,286 s on 16 vCPUs (AMD EPYC).", "r²SCAN+rVV10 single point on a slab in our DFT code, with a search for lower electronic states, 2 runs (128 to 141 atoms): 228 to 310 s each on 16 vCPUs (AMD EPYC, Intel Xeon).", "optB88-vdW single point on a slab in our DFT code, with a search for lower electronic states, 2 runs (128 to 141 atoms): 60 to 91 s each on 16 vCPUs (AMD EPYC, Intel Xeon).", "RPBE single point on a slab in our DFT code, with a search for lower electronic states, 2 runs (128 to 141 atoms): 65 to 108 s each on 16 vCPUs (Intel Xeon).", "rev-vdW-DF2 force constants of an adsorbate by finite differences in our DFT code, 3 runs (141 atoms): 1,046 to 2,475 s each on 16 vCPUs (Intel Xeon)."]}